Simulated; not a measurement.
{"step": "SiHCl3* → SiHCl2* + Cl*", "covered_by": "Br*, 8 in the cell, or 6.5 a nm²", "face": "tetragonal MoSi₂(112)", "about": "Part of a network of reactions for the thermal atomic layer deposition of MoSi2 on itself. The slab was cut from the crystal at rev-vdW-DF2's lattice (a = 3.215, c = 7.867 Å), and is 8.3 Å thick, with its lowest 57% of atoms held and Si outermost. In rev-vdW-DF2 it had the lowest surface energy of 19 endings of 9 low-index faces that aren't polar, each in its smallest cell, at chemical potentials midway between those of the film's equilibria with its two neighbouring solids. In rev-vdW-DF2's tests of this slab with Cl, CO and an adatom, a finer k-mesh than the energies' moved an energy of adsorption by up to 0.02 eV (1.8%), a wider cell (where the site was the same) by 0.03 eV (2.3%), and more held layers by 0.09 eV (7.4%), where the percentages are of those energies' mean size. Its outer atoms shift off their symmetric places, in patterns that lie within 0.02 eV a cell of one another. The film is taken to be this form of the crystal, though it may grow in another, or be amorphous.", "method": "Plane-wave PAW DFT in our DFT code. rev-vdW-DF2 made the structures and vibrations, from starts that learned potentials proposed, and r²SCAN+rVV10, optB88-vdW and RPBE are single points on those structures. optB88-vdW is close kin to rev-vdW-DF2, so their agreement shows little. RPBE has no dispersion, so it binds large fragments too weakly, to the slab and to each other. A star marks what is adsorbed. Energies are electronic, with no zero-point energy unless they say so. PET-MAD ran with D3 dispersion. The slab is Mo24Si60, with its lowest 48 atoms held, in a cell of 1.24 nm² by 27.5 Å, with a dipole correction. Its k-mesh is 2×2 shifted for structures and 3×3 for energies, which are extrapolated from a Gaussian smearing of 0.2 eV. Each energy had a search for lower electronic states. rev-vdW-DF2's also tested for a magnet, and the other methods have spin only where it found one. In a bond or a structure the slab's atoms are marked (s) and the layer's (l), and z is from the slab's highest atom under the layer alone. Atoms count as bonded within 1.22 times the sum of their covalent radii plus 0.1 Å, and hollows of different stacking aren't told apart. Wavenumbers are with the slab held still, so by the reduced mass the stretch of a bond to one of its atoms is too low, by up to about half where that atom is much the lighter. The layer is held still too, so the stretch of a heavy atom's bond to one of its light atoms can be several times too low. The layer's copies are spectators, and whatever the equation names is added to them. Every structure has that same count, which stay whole on the slab but are arranged anew, and its energy is taken against the layer alone, as its own search arranged it, which needn't be the lowest way. What is added can squeeze the spectators into the rest of a small cell, which can cost more than on a wide face at this coverage. Only a metal atom that is added, bare or in a complex, may bond to spectators, and not if one of its ligands is their like. Any other bond to one counts as another species, and so as another step. Whether such a layer would form, or last at a process's temperature, isn't tested here. Each reactant and product is at its lowest found, in a cell of its own with the whole layer. But SiHCl3* was sought by landing the free molecule, so a lower form may lie behind a barrier. A path may pass through such a form, and the values still count from the given one.", "the_layer_alone_in_rev-vdW-DF2": {"copies_by_their_bonds": {"Br to 1 Si": 6, "Br to 1 Mo and 1 Si": 2}, "it_rebuilds_the_face": "It moves atoms of the slab by up to about 0.9 Å."}, "search": "The learned potential PET-MAD began 36 scans and 80 guesses with the bonds half made, tried tops in 128 further arrangements of the spectators, and refined the lowest. DFT tried 1 of its lowest paths, and a lower one may exist. Moves between sites, of the spectators too, are taken to be faster than the step.", "known_errors": ["Against 15 barriers of small molecules on Ru, Rh, Ir and NiAl, derived from measurements (three are those of functionals that match molecular beams, one of them RPBE), the mean absolute error was 0.41 eV (46% of the mean size) in rev-vdW-DF2, 0.50 (55%) in r²SCAN+rVV10, 0.35 (39%) in optB88-vdW and 0.16 (18%) in RPBE. On average rev-vdW-DF2 put the 7 from the gas 0.56 eV (77%) too low, the 5 splittings on the surface 0.29 eV (31%) too low and the 3 recombinations 0.28 eV (22%) too high. In rev-vdW-DF2, 29 differences between them of over 0.2 eV (0.87 on average) were 58% off, and 86% had the right sign. So rev-vdW-DF2 missed our pass mark (0.2 eV and 25%, with differences under 50% off and 85% right in sign). RPBE met it. Trends between faces are barely tested. No measured case had a halogen, a precursor or a large ligand, or was on Mo or a silicide.", "That check is of clean faces. Among spectators only two values were checked, water's binding among O on Ru and CO's barrier to burning among O on Rh (with 0.44 of a layer, against the measured 0.5), and the mean absolute error was 0.18 eV (20% of the mean size) in rev-vdW-DF2, 0.33 (37%) in r²SCAN+rVV10, 0.18 (21%) in optB88-vdW and 0.27 (30%) in RPBE. These are too few for a pass.", "A lower arrangement may exist. A fragment that is no step's reactant has seldom had such a start.", "Of 161 random states and tops on covered faces, a search twice as long from another seed found one lower by over 0.1 eV for 29 (18%), by 1.12 eV at most, and only a higher one for 25. It found one for 1 of the 2 that had none.", "In 14 random cases with no spin in the narrower cells, VASP's r²SCAN+rVV10 gave the saddles' heights over their two ends within 0.008 eV of this program's on average (1.0% of their mean size), and 0.04 eV at worst."], "outcome": "The top is a saddle that was converged on DFT's forces, with a negative curvature along its mode. DFT relaxations from its two sides gave the structures before and after it. Those could stop at 0.05 eV/Å, so either may be a shelf and no true minimum.", "top_above_the_reactants_eV": {"covered": {"r²SCAN+rVV10": 2.32, "optB88-vdW": 2.28, "RPBE": 3.62}, "clean": {"rev-vdW-DF2": 0.56, "r²SCAN+rVV10": 0.69, "optB88-vdW": 0.65, "RPBE": 0.81}}, "top_above_the_free_molecule_eV": {"covered": {"r²SCAN+rVV10": 1.99, "optB88-vdW": 1.87, "RPBE": 3.8, "signs": "agree"}, "clean": {"rev-vdW-DF2": 0.17, "r²SCAN+rVV10": 0.28, "optB88-vdW": 0.15, "RPBE": 1.04}}, "top_above_the_products_eV": {"covered": {"r²SCAN+rVV10": 2.33, "optB88-vdW": 2.05, "RPBE": 1.9}, "clean": {"r²SCAN+rVV10": 2.09, "optB88-vdW": 1.94}}, "reaction_energy_eV": {"covered": {"rev-vdW-DF2": 0.1, "r²SCAN+rVV10": -0.01, "optB88-vdW": 0.23, "RPBE": 1.72, "range": "1.73 eV, 336% of their mean size (0.24 eV without RPBE)", "signs": "too near zero to tell"}, "clean": {"rev-vdW-DF2": -1.3, "r²SCAN+rVV10": -1.4, "optB88-vdW": -1.29, "RPBE": -1.25}}, "rise_of_the_top_from_the_clean_face_eV": {"r²SCAN+rVV10": 1.71, "optB88-vdW": 1.72, "RPBE": 2.76, "signs": "agree"}, "rates": {"about": "By transition-state theory, at kT/h over the highest in free energy of the top and the two sides, with no tunnelling, diffusion or count of equivalent paths. Where two fragments meet, a constant is per site, and is to be multiplied by both coverages. The adsorbate's atoms vibrate harmonically on a rigid slab, with imaginary modes and those under 50 cm⁻¹ raised to that, which understates the entropy of what is loosely bound. They leave out the layer's own vibrations and the entropy of its arrangements.", "°C": [200, 300, 400], "forward": {"rev-vdW-DF2_zero_point_change_to_the_top_eV": -0.03, "rev-vdW-DF2_prefactor_over_the_top_at_300_°C_per_s": "2.1e+11", "log10_rate_constant_per_s": {"rev-vdW-DF2": [-11.4, -7.4, -4.6], "r²SCAN+rVV10": [-13.1, -8.8, -5.8], "optB88-vdW": [-12.7, -8.5, -5.5], "RPBE": [-27.0, -20.3, -15.6], "range": [15.6, 12.9, 11.0], "range_without_RPBE": [1.7, 1.4, 1.2]}}, "backward": {"rev-vdW-DF2_zero_point_change_to_the_top_eV": 0.0, "rev-vdW-DF2_prefactor_over_the_top_at_300_°C_per_s": "1.1e+13", "log10_rate_constant_per_s": {"rev-vdW-DF2": [-8.9, -5.1, -2.4], "r²SCAN+rVV10": [-11.8, -7.4, -4.3], "optB88-vdW": [-8.8, -5.0, -2.3], "RPBE": [-7.2, -3.7, -1.2], "range": [4.6, 3.7, 3.1], "range_without_RPBE": [3.0, 2.4, 2.0]}}, "from_the_gas": {"about": "Of an ideal gas that is trapped at every collision, and then either leaves or takes this step, on 15 sites a nm². It assumes a free way to where the path begins, which may be a ready hole in the layer, so the real chance may be orders of magnitude lower.", "collisions_per_site_and_s_at_10_Pa": [6900.0, 6300.0, 5800.0], "log10_chance_per_collision_if_the_way_in_is_free": {"rev-vdW-DF2": [-24.8, -21.1, -18.6], "r²SCAN+rVV10": [-26.2, -22.3, -19.5], "optB88-vdW": [-24.8, -21.2, -18.6], "RPBE": [-45.4, -38.2, -33.1], "range": [20.6, 17.1, 14.5], "range_without_RPBE": [1.4, 1.2, 0.9]}}}, "in_rev-vdW-DF2": {"apart": {"SiHCl3*": "it lies clear of the slab", "Cl*": "Cl to 1 Mo and 1 Si", "SiHCl2*": "Si to 1 Mo and 1 Si; H to 1 Si"}, "along_the_path": {"before": {"eV_against_the_top_on_the_structures_mesh": -1.85, "parting_Si2–Cl5_Å": 2.04, "bonded": "it lies clear of the slab"}, "top": {"eV_against_the_top_on_the_structures_mesh": 0.0, "parting_Si2–Cl5_Å": 2.35, "bonded": "Si to 1 Si; Cl to 1 Si"}, "after": {"eV_against_the_top_on_the_structures_mesh": -0.31, "parting_Si2–Cl5_Å": 3.22, "bonded": "Si to 1 Si; Cl to 1 Si"}}, "at_the_top": {"bonds_to_the_slab_Å": {"Si2–Si(s)": [2.55], "Cl5–Si(s)": [2.5]}, "own_bonds_Å": {"Cl1–Si2": 2.12, "Si2–H3": 1.48, "Si2–Cl4": 2.12, "Si2–Cl5": 2.35}, "bader_charge_e": -0.39, "bader_charges_e": {"Cl1": -0.71, "Si2": 2.28, "H3": -0.61, "Cl4": -0.71, "Cl5": -0.65}, "work_function_eV": {"the_layer_alone": 5.46, "with_it": 5.8}, "wavenumbers_cm-1": "70i 47 71 82 119 127 176 215 228 243 426 443 622 833 2165", "to_the_nearest_spectators_Å": ["Cl1–Br(l) 3.40", "Cl5–Br(l) 3.42", "Si2–Br(l) 3.45"], "structure_Å": "Cl1 0.00 0.00 2.39; Si2 1.05 1.84 2.55; H3 0.20 2.95 3.06; Cl4 2.00 1.35 4.39; Cl5 3.19 2.50 1.87; Si(s) 0.50 2.12 0.07; Si(s) 3.94 3.06 -0.44; Br(l) 0.92 -3.03 1.15; Br(l) 6.56 2.05 2.21; Br(l) 0.71 4.97 1.14"}}, "notes": ["The two faces' tops are bound in unlike ways, so their difference includes a change of path.", "In RPBE the reactant lies above the free molecule at this structure, so barriers and rates from that state mean little there."], "doubts": ["Some of these results are doubtful; see the notes after them."], "notes_on_the_results": {"doubts": ["SiHCl3*, with the layer, moves an atom of the slab by about 1.47 Å, so it doesn't simply lie on the face as that was cut.", "Cl*, with the layer, moves an atom of the slab by about 1.38 Å, so it doesn't simply lie on the face as that was cut.", "SiHCl2*, with the layer, moves an atom of the slab by about 1.26 Å, so it doesn't simply lie on the face as that was cut.", "In rev-vdW-DF2 1 of 5 starts of SiHCl2* on the clean face didn't stay as they were. The lowest of those became SiHCl* + Cl*, 0.03 eV below the given state, which may be short-lived.", "The top, with the layer, moves an atom of the slab by about 0.86 Å, so it doesn't simply lie on the face as that was cut."]}, "run_times": ["a search for a fragment's layers with the learned potential PET-MAD (102 atoms): 2,178 s on 16 vCPUs (AMD EPYC).", "anneals by molecular dynamics, and relaxations with a learned potential, and not DFT (92 atoms): 84 s on one shared H100.", "relaxations with a learned potential, and not DFT (92 atoms): 2 s on one shared H100.", "rev-vdW-DF2 relaxation of a slab in our DFT code, 5 runs (92 atoms): 58 to 139 s each on 16 vCPUs (AMD EPYC, Intel Xeon).", "rev-vdW-DF2 single point on a slab in our DFT code, with a search for lower electronic states, 4 runs (92 to 97 atoms): 41 to 264 s each on 16 vCPUs (AMD EPYC, Intel Xeon).", "a search for a fragment's poses with the learned potential PET-MAD (89 atoms): 430 s on 16 vCPUs (AMD EPYC).", "a search for a step's saddles with the learned potential PET-MAD, 2 runs (89 to 97 atoms): 1,259 to 4,282 s each on 16 vCPUs (AMD EPYC, Intel Xeon).", "a search for a fragment's poses among spectators with the learned potential PET-MAD (97 atoms): 748 s on 16 vCPUs (Intel Xeon).", "rev-vdW-DF2 search for a saddle and its ends in our DFT code, with the learned potential PET-MAD choosing the steps (97 atoms): 491 s on 16 vCPUs (AMD EPYC).", "r²SCAN+rVV10 single point on a slab in our DFT code, with a search for lower electronic states, 2 runs (92 to 97 atoms): 111 to 133 s each on 16 vCPUs (AMD EPYC).", "optB88-vdW single point on a slab in our DFT code, with a search for lower electronic states, 2 runs (92 to 97 atoms): 44 to 49 s each on 16 vCPUs (AMD EPYC).", "RPBE single point on a slab in our DFT code, with a search for lower electronic states, 2 runs (92 to 97 atoms): 33 to 52 s each on 16 vCPUs (AMD EPYC, Intel Xeon).", "rev-vdW-DF2 force constants of an adsorbate by finite differences in our DFT code (97 atoms): 556 s on 16 vCPUs (Intel Xeon)."]}